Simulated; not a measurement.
{"formula": "Cu3BSe4", "space_group": "I-42m", "property": "electric field gradients and quadrupole couplings", "method": {"name": "r²SCAN", "program": "dft", "known_error": "In our tests on 74 crystals, 83 quadrupole couplings of various elements lay typically 10% from the measured ones, and within 25% four times in five, though small ones can be far off."}, "caution": "Some of these results are doubtful; see the notes after them.", "structure": {"cell": {"a": 5.294, "c": 10.583}, "sites": [["Cu", "2a", 0, 0, 0], ["Cu", "4d", 0, 0.5, 0.25], ["B", "2b", 0, 0, 0.5], ["Se", "8i", 0.2248, 0.2248, 0.3859]], "relaxed_in": "r²SCAN", "starting_structure": "a calculated one from the Alexandria database"}, "values": {"sites": null}, "ground_state": {"method": "r²SCAN", "program": "dft", "energy_above_hull_meV_per_atom": 0, "magnetic_order": "none"}, "notes_on_the_results": {"notes": ["The gradients are for atoms at rest. Vzz is the tensor's principal value of largest size, in 10²¹ V/m², and η its asymmetry. C_Q is the size of eQVzz/h, for ⁶³Cu, which has spin 3/2 and Q = −220 mb (Stone, IAEA, INDC(NDS)-0833, 2021). A site's number counts its element's sites in the structure's order. None is given as a value, since a gradient at Cu didn't settle.", "The gradient at Cu1 didn't settle, since its Vzz of about +0.06 changes by 0.05 on a coarser mesh of k-points.", "At Cu2, Vzz = −0.068 along c and η = 0, so ⁶³Cu has C_Q = 0.362 MHz and its NQR line at 0.181 MHz. A coarser mesh of k-points changes it by 33%.", "By Löwdin's projections, Cu2's d orbitals hold 9.69 electrons, and dxy + dx²−y² − (dxz + dyz)/2 − dz² is +0.05, with z along the axis of Vzz. These counts move charge from anions to cations, so they compare only between sites with like neighbours, and to about 0.03 electron. A positive imbalance makes Vzz more positive, but uneven p orbitals, which aren't counted, often outweigh it.", "Vzz at other sites: B −0.02, Se +16.1.", "At another element's site that isn't called unsure, a coarser mesh of k-points may change the gradient by up to a quarter, or by 0.04 × 10²¹ V/m² where it is small."]}, "run_times": {"this_property": ["r²SCAN single point with electric field gradients (8 atoms, 3,200 k-points): 21 s on 16 vCPUs (AMD EPYC).", "r²SCAN single point with electric field gradients (8 atoms, 1,600 k-points): 44 s on 4 vCPUs (AMD EPYC).", "r²SCAN single point (8 atoms, 600 k-points): 31 s on 4 vCPUs (AMD EPYC).", "Together these used 11 vCPU-minutes."]}}